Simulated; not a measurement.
{"formula": "In2Si2O7", "space_group": "C2/m", "property": "point defect", "of": {"defect": "O vacancy", "site": ["O", "2c", 0, 0, 0.5]}, "method": {"name": "r²SCAN supercell at one k-point, searched from several starting structures in PBEsol, corrected for its size, and set against HSE06's band edges", "program": "VASP 6.6.1, with our DFT code for the band edges and the permittivity, and pydefect 0.10.1 for the correction", "known_error": "Seven anion vacancies' levels were 0.6 eV from measured ones on average; formation energies were 0.5 eV off for Schottky and Frenkel pairs, nearly all in halides, and a like calculation of neutral oxygen vacancies was 0.8 eV off."}, "notes": ["Charges from +2 to 0 were calculated, in a supercell of 88 atoms whose images lie 10.3 Å apart. There, at one mean-value k-point, away from Γ, VASP relaxed nine defect structures with PBEsol, and then, with r²SCAN, the best at each charge that the defect held. A relaxation stops, often at its first step in the second functional, once it is predicted to gain under 4 meV more in the first or 8 meV in the second, and that gain is counted. One that runs out of steps may have up to 50 meV left. The size correction (after Kumagai and Oba) uses a static permittivity of 7.6 to 10.3 by axis. Of three sites it is on the one that is lowest at a charge of +2, by 0.91 and 2.06 eV in PBEsol. Its other charges were started only there, and on another site its levels may differ.", "The remaining notes are on the crystal's structure and ground state.", "The gap in r²SCAN is typically 20 to 30% too narrow, by our tests."], "caution": "Some of these results are doubtful; see the notes after them.", "structure": {"cell": {"a": 6.65, "b": 8.634, "c": 4.711, "beta": 102.82}, "sites": [["In", "4g", 0, 0.3078, 0], ["Si", "4i", 0.2201, 0, 0.4101], ["O", "2c", 0, 0, 0.5], ["O", "4i", 0.3897, 0, 0.7171], ["O", "8j", 0.2348, 0.1557, 0.2186]], "relaxed_in": "r²SCAN", "starting_structure": "a measured one from the Crystallography Open Database"}, "values": {"host_band_gap_eV": 4.71, "stable_charges": [2, 0], "further_charges_may_be_stable": true, "transition_levels": [{"charges": "+2/0", "above_valence_band_eV": 3.73, "below_conduction_band_eV": 0.99}], "formation_energy_with_fermi_level_at_valence_band_top_eV": {"+2": -5.04, "0": 2.41}, "formation_energy_with_fermi_level_in_mid_gap_eV": -0.33, "growth_for_these_energies": {"favours_the_defect": "most", "chemical_potentials_from_elements_at_0_K_eV": {"O": -3.16}, "in_equilibrium_with": ["elemental In", "solid SiO₂ from the Materials Project"]}, "opposite_growth": {"chemical_potentials_from_elements_at_0_K_eV": {"O": -1.1}, "in_equilibrium_with": ["O₂ gas at 1000 K and 1 bar"], "adds_to_formation_energy_eV": 2.06}}, "ground_state": {"method": "r²SCAN", "program": "our DFT code", "energy_above_hull_meV_per_atom": 0, "magnetic_order": "none"}, "notes_on_the_results": {"notes": ["Aligned by the mean electrostatic potential, HSE06's valence-band top lies 0.79 eV below r²SCAN's, and its conduction-band bottom 0.29 eV above r²SCAN's, whose gap is 3.64 eV with the supercell's settings. Unless it is said below, a deep level stays put while those edges move, so its depth changes by that edge's shift.", "The level (+2/0) takes more than one electron at once (negative U), and there the charge +1 lies 0.68 eV higher with its electron self-trapped (and its self-interaction taken out).", "At a charge of +2, its 2 nearest Si (at first 1.61 Å away) move about 0.8 Å outwards. At a charge of 0, its 2 nearest Si (at first 1.61 Å away) move about 0.35 Å inwards.", "No run was made at a negative charge, since the search stops where PBEsol shows no level of the defect's own for more electrons, so such a state isn't ruled out.", "These further numbers aren't settled. The distortion that traps the electron costs 1.21 eV, so that its light would peak at 3.19 eV.", "With the Fermi level at the valence-band top, the formation energy is −0.64 eV at a charge of +1. By these runs that charge is never stable.", "O₂ is taken as no richer than at 1000 K and 1 bar, and all else is at 0 K. With the Fermi level less than 2.52 eV above the valence-band top its energy is below zero, so it would form until it had pushed the Fermi level back.", "HSE06 often makes so wide a gap too narrow, by a few tenths of an eV or, in the widest, by over 2 eV, so levels may lie further from one edge or both than is given, and one just inside the true gap may be missed. The edges' error also passes into the formation energies of charged states, and of those with a shallow or localised carrier."]}, "run_times": {"this_property": ["Our DFT code, r²SCAN single point (11 atoms, 80 k-points): 7 s on 4 vCPUs (AMD EPYC).", "Our DFT code, HSE06 single point with band energies (11 atoms, 48 k-points, bands at 3 k-points): 27 s on 16 vCPUs (AMD EPYC).", "Our DFT code, r²SCAN single point with band energies (11 atoms, 144 k-points, bands at 4 k-points): 11 s on 4 vCPUs (AMD EPYC).", "Our DFT code, r²SCAN DFPT Γ-point phonons, permittivity and Born charges with their ground state (11 atoms, 80 k-points, further k-points of its own for the field's response): 21 s on 16 vCPUs (AMD EPYC).", "pydefect, finite-size charge corrections, 12 runs: 2 to 4 s each on 4 vCPUs (AMD EPYC), summing to 31 s.", "Its runs, timed or not, include those on the perfect crystal, and any on an element, but not those behind its hull of competing phases."]}}